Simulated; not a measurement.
{"formula": "Sc2IrIn", "space_group": "P4/mmm", "property": "plasma frequency and Fermi velocity", "method": {"name": "r²SCAN", "program": "The DFT code and BoltzTraP2 26.3.1", "known_error": "In our tests on 28 metals, its plasma frequencies missed the measured ones by 13% in the median and were mostly too high, most of all in the magnets Fe and FeSn, at 1.7 and 2.6 times the measured."}, "notes": ["BoltzTraP2 interpolated the bands from 594 irreducible k-points. The sums over the Fermi surface are at 300 K, without spin–orbit coupling. The plasma frequency is Drude's, unscreened. All electrons are taken to have one mean free path λ, which isn't calculated. Correlations that make electrons heavier are left out."], "values": {"plasma_frequency_eV": 4.13, "rms_fermi_velocity_1e5_m_per_s": 5.12, "resistivity_times_mean_free_path_1e-16_ohm_m2": 15.6, "lowest_plasma_frequency_eV": 3.73, "highest_plasma_frequency_eV": 4.84, "resistivity_times_mean_free_path_along_best_axis_1e-16_ohm_m2": 11.9, "resistivity_times_mean_free_path_along_worst_axis_1e-16_ohm_m2": 18.5}, "structure": {"cell": {"a": 3.142, "c": 7.928}, "sites": [["Sc", "2g", 0, 0, 0.2107], ["Ir", "1c", 0.5, 0.5, 0], ["In", "1d", 0.5, 0.5, 0.5]], "relaxed_in": "r²SCAN", "starting_structure": "a calculated one, made by putting other elements into a structure from the Materials Project or the Crystallography Open Database and relaxing it with the learned potential PET-OMat"}, "ground_state": {"method": "r²SCAN", "program": "dft", "energy_above_hull_meV_per_atom": 9, "magnetic_order": "none"}, "notes_on_the_results": {"notes": ["The plasma frequency is 3.73 eV in the ab plane and 4.84 along c, with a root mean square of 4.13. On their own k-mesh, these sums have 0.49 states per eV and atom at the Fermi level.", "The resistivity times λ is 18.5 × 10⁻¹⁶ Ω m² in the ab plane and 11.9 along c, with a harmonic mean of 15.6."]}, "run_times": {"this_property": ["r²SCAN single point with band energies, 5 runs (4 atoms, 588 k-points): from 10 s (bands at 105 k-points) to 15 s (bands at 320 k-points) on 4 vCPUs (AMD EPYC), summing to 60 s.", "BoltzTraP2, band interpolation and Boltzmann transport, 3 runs (4 atoms, 4 bands): from 10 s (105 irreducible k-points) to 12 s (594 irreducible k-points) on 4 vCPUs (AMD EPYC), summing to 32 s.", "Together these used 6.1 vCPU-minutes."]}}